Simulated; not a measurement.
{"formula": "SrLaRh2Ga4", "space_group": "Amm2", "property": "orbital make-up of the electronic states", "method": {"name": "r²SCAN, with Löwdin's projections of the states", "program": "our DFT code", "known_error": "In our tests on 61 crystals, our DFT code and VASP agreed within 0.05 eV on a centre and 1 point on a share nine times in ten, but another choice of orbitals often changes a share by 10 to 60% of itself, and typically moves a centre by 0.1 eV, or by 0.3 for an early metal's d and 0.7 for a metal's p."}, "notes": ["Our DFT code projects the states on free atoms' orbitals, made orthogonal by Löwdin's method, and our own script averages over energy, so counts and shares are approximate.", "A shell's centre is the mean energy of the middle 80% of its filled states, over all its element's atoms, and its marks are the means around their 10% and 90% points. Its count includes its share of the bonds, so a formally empty shell has one too.", "Energies are from the Fermi level, and states are counted down to −12 eV, or −17 for La 5d, Ga 4s and Ga 4p. A shell may have gaps between its marks, so its centre is a mean and needn't be a level. Weight in a distant band can pull a mark far out, and the centre too.", "Densities of states are of both spins, and are converged to about 5%, except beside narrow peaks and in dips. Those at the Fermi level are averaged over about 0.1 eV, so beside a steep edge they take in its tail.", "The rest of the states lies in shells that aren't named, such as most elements' outer s, or in no orbital, as between the atoms. Most metals' empty p shells aren't projected on, so their neighbours' counts and shares take in part of that weight.", "The empty d shell of Sr is projected on for the shares, and not for the counts.", "The d shells of Sr and La are wide enough to take in part of the neighbours' states, so their weight in the filled states and at the Fermi level can be too high.", "The f shell of La is empty in the free atom, so its count is mixed in from other states, and its weight in the filled states and at the Fermi level depends much on the projection."], "structure": {"cell": {"a": 7.329, "b": 4.188, "c": 10.702}, "sites": [["Sr", "2a", 0, 0, 0], ["La", "2b", 0.5, 0, 0.112], ["Rh", "2a", 0, 0, 0.2727], ["Rh", "2b", 0.5, 0, 0.847], ["Ga", "4c", 0.193, 0, 0.7237], ["Ga", "4c", 0.3045, 0, 0.3882]], "relaxed_in": "r²SCAN", "starting_structure": "a calculated one from the Open Quantum Materials Database"}, "values": {"filled_shells": {"La 5d": {"electrons_per_atom": 2.1, "centre_eV": -2.54, "lower_mark_eV": -6.7, "upper_mark_eV": -0.4}, "La 4f": {"electrons_per_atom": 0.2, "centre_eV": -1.62, "lower_mark_eV": -4.2, "upper_mark_eV": -0.3}, "Rh 4d": {"electrons_per_atom": 8.4, "centre_eV": -2.56, "lower_mark_eV": -4.3, "upper_mark_eV": -1.2}, "Ga 4s": {"electrons_per_atom": 1.2, "centre_eV": -6.53, "lower_mark_eV": -8.6, "upper_mark_eV": -2.3}, "Ga 4p": {"electrons_per_atom": 2.1, "centre_eV": -2.76, "lower_mark_eV": -6.7, "upper_mark_eV": -0.5}}, "states_at_the_fermi_level_per_eV_per_atom": 0.46, "mean_states_per_eV_per_atom_in_ranges_from_the_fermi_level": {"−1.5 to 0 eV": 0.58, "−0.3 to 0 eV": 0.46, "0 to 0.3 eV": 0.45, "0 to 1.5 eV": 0.44}, "shares_at_the_fermi_level_percent": {"Ga 4p": 40, "Rh 4d": 22, "La 5d": 16, "Sr 4d": 8, "Ga 4s": 5, "La 4f": 2, "the rest": 6}, "states_at_the_fermi_level_per_eV_per_atom_of_its_element": {"Sr 4d": 0.29, "La 5d": 0.57, "La 4f": 0.077, "Rh 4d": 0.41, "Ga 4s": 0.05, "Ga 4p": 0.37}}, "ground_state": {"method": "r²SCAN", "program": "our DFT code", "energy_above_hull_meV_per_atom": 61, "magnetic_order": "none"}, "notes_on_the_results": {"notes": ["Within 1.5 eV of the Fermi level the density of states, per eV and atom and averaged over about 0.1 eV, is highest (0.77) at −1.25 eV. Within 1.5 eV of the Fermi level it is lowest (0.31) at +1.10 eV."]}, "run_times": {"this_property": ["Our DFT code, r²SCAN single point with density of states, 2 runs (8 atoms, 405 k-points, 2,601-point k-mesh for the density of states): 47 to 48 s each on 16 vCPUs (AMD EPYC).", "Of these, the runs added for the analysis of the shells (methods run: r²SCAN) used 13 vCPU-minutes.", "Of these, the runs added for the analysis of the Fermi level (methods run: r²SCAN) used 13 vCPU-minutes.", "A calculation may also rest on runs that weren't added for it."]}}